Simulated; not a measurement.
{"formula": "TiRh5Si", "space_group": "P4/mmm", "property": "relaxed structure and formation energy", "method": {"name": "r²SCAN", "program": "dft", "known_error": "On alloys and other crystals with few anions or none in our tests, it missed measured formation enthalpies by 0.05 eV per atom and volumes by 1.5% on average. Its competing phases and elements may have used any of our builds. Put on one zero, their energies agreed within 0.13 meV per atom in nine of ten, but about one magnetic run in fifty ended in another state."}, "notes": ["A learned potential took the relaxation's first steps, and DFT finished it. No distortion of lower symmetry was looked for, except any that an order of spins or orbitals brings, so the crystal may be unstable against one.", "The hull is built from a list of measured and predicted phases of these elements, in the same method. Most of those were relaxed by a learned potential and then loosely by DFT, which in a few left the potential's cell as it was.", "In our tests the cohesive energies of 22 transition metals missed by 0.4 eV per atom on average, and a compound carries its elements' errors in proportion.", "The states at the Fermi level are averaged over about 0.1 eV.", "A label such as Rh1 counts that element's sites, in the structure's order.", "The formation energy is relative to ω-Ti (lower in r²SCAN than its usual form), fcc Rh and diamond Si.", "Our list of phases has no other structure of this formula, so none was compared."], "values": {"formation_energy_eV_per_atom": -0.636, "energy_above_hull_meV_per_atom": 70, "cohesive_energy_eV_per_atom": 5.86, "band_gap_eV": 0.0, "states_at_fermi_level_per_eV_per_atom": 0.69, "unenhanced_sommerfeld_coefficient_mJ_per_K2_per_mol_of_atoms": 1.62, "density_g_per_cm3": 9.86, "volume_Å3_per_atom": 14.2, "magnetic_order": "none", "dimensions_of_bonding": 3, "is_polar": false, "nearest_neighbours_Å": {"Rh–Si": 2.4, "Rh–Rh": 2.69, "Ti–Rh": 2.69}, "neighbours": {"Ti": "12 Rh (8 at 2.69 and 4 at 2.78 Å) [cuboctahedron]", "Rh1": "8 Rh at 2.69 Å and 4 Ti at 2.78 Å [cuboctahedron]", "Rh2": "2 Si at 2.40 Å (110° apart), 2 Ti at 2.69 Å and 7 Rh (2 at 2.69, 1 at 2.77 and 4 at 2.78 Å)", "Si": "8 Rh at 2.40 Å [cube]"}, "shortest_distances_of_other_pairs_Å": {"Ti–Ti": 3.93, "Si–Si": 3.93}, "lowest_mixture_of_other_formulas": [{"formula": "Ti2Rh5Si", "space_group": "Pbam", "share_of_atoms": 0.416, "formation_energy_eV_per_atom": -0.942, "structure_is_from": "Alexandria"}, {"formula": "TiRh7", "space_group": "Fm-3m", "share_of_atoms": 0.312, "formation_energy_eV_per_atom": -0.354, "structure_is_from": "Alexandria"}, {"formula": "Rh2Si", "space_group": "Pnma", "share_of_atoms": 0.273, "formation_energy_eV_per_atom": -0.748, "structure_is_from": "the Materials Project"}], "energy_above_that_mixture_meV_per_atom": 70}, "structure": {"cell": {"a": 3.926, "c": 6.45}, "sites": [["Ti", "1a", 0, 0, 0], ["Rh", "1c", 0.5, 0.5, 0], ["Rh", "4i", 0, 0.5, 0.2853], ["Si", "1d", 0.5, 0.5, 0.5]], "relaxed_in": "r²SCAN", "before_relaxation": {"source": "a calculated one from the Alexandria database", "space_group": "P4/mmm", "cell": {"a": 3.958, "c": 6.516}, "sites": [["Ti", "1a", 0, 0, 0], ["Rh", "1c", 0.5, 0.5, 0], ["Rh", "4i", 0, 0.5, 0.2855], ["Si", "1d", 0.5, 0.5, 0.5]]}}, "notes_on_the_results": {"notes": ["No lower state came from starting with parallel or opposed spins."]}, "run_times": {"relaxation_and_ground_state": ["The learned potential PET-MAD, first guess at the structure, which DFT may not use (7 atoms): 10 s on 4 vCPUs (Intel Xeon).", "r²SCAN single point, 17 runs: from 7 s (7 atoms, 96 k-points, spin-polarised) to 38 s (14 atoms, 196 k-points, spin-polarised, light settings) on 4 vCPUs, summing to 4.5 min.", "r²SCAN relaxation (7 atoms, 384 k-points, 6 steps): 14 s on 4 vCPUs (Intel Xeon).", "r²SCAN relaxation (7 atoms, 968 k-points, 4 steps): 8 s on 16 vCPUs (AMD EPYC).", "r²SCAN single point with band energies (7 atoms, 432 k-points, bands at 209 k-points): 29 s on 4 vCPUs (Intel Xeon).", "Together these used 24 vCPU-minutes."]}}